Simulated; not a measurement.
{"material": "amorphous SiO₂/largely crystalline HfO₂ with an oxide layer of 75% Pr and 25% Sc", "family": "dipole layers between amorphous silica and largely crystalline hafnia", "design": {"dopant": "Pr", "codopant": "Sc", "share": 25}, "added_cations_1e14_per_cm2": {"Pr": 5.44, "Sc": 1.81}, "method": "Learned potentials made this structure. NEP89 quenched the two films, and PET-MAD relaxed them, and then, with every mass set to 25 u, melted the middle of the stack at 5000 K, held it at 3200 K for 4.5 ps, cooled it to 1400 K in 9 ps and then to 100 K, and relaxed it. r²SCAN in our DFT code at 500 eV (PAW, Γ point, dipole correction) then relaxed it for up to 12 steps, towards 0.12 eV/Å. Atoms tagged 0 stayed where the potentials put them, and those tagged 2 moved as one body. The undoped stacks' and crystalline oxides' values were calculated beforehand in our DFT code, with the same PAW files. A threshold shift is the vacuum step of a blank, which is the same stack with a layer of HfO₂, less this stack's. The learned potential is poor for open 4f shells, so it melted La in place of Pr, and only the DFT relaxation tells the two apart. There Pr is trivalent, with its 4f electrons held in the core, so their levels are left out of the gap.", "check_against_measurements": "This method missed its check: for six elements, differences between mean shifts were 0.32 V off, where 0.25 was allowed and predicting no change gives 0.44. That supports a large change's direction, and not its size. The other quantities are unchecked. No measured shift was compared for Pr. Measured with Sc alone, in other stacks: −0.05 V for a whole film of its oxide, with fixed charge taken out (Adachi et al., ECS Transactions 11(4), 157, 2007).", "limits": "There is no silicon channel, gate metal or fixed charge, and the layer was put at the interface by hand. The potentials have no explicit long-range electrostatics. PET-MAD's energies favour large dipoles more than r²SCAN's do, so it probably exaggerates differences between layers. The slab's free faces can set its gap. The melt's height is fixed by an assumed volume for each oxide, which the added thickness mostly repeats.", "note": "This is one small glass. Its step scatters from glass to glass by 0.6 to 1.2 V, depending on the layer, so only the mean of many is a prediction. A state's shares are as our DFT code divides it among the atoms, and another division would give other shares.", "caution": "Some of these results are doubtful; see the notes after them.", "zero_of_the_shifts": "The blank only adds HfO₂ to HfO₂, which should shift nothing, yet its vacuum step lies 0.26 ± 0.05 V from that of the stack with no layer, for an unknown cause. So the zero of these shifts is unsure by about that much, and those from the blank were mostly more negative than the measured ones.", "threshold_shift_of_all_cells_V": {"mean": -0.651, "standard_error": 0.072, "cells": 128, "mean_from_the_stack_with_no_layer": -0.387}, "r2SCAN": {"vacuum_step_hafnia_less_silica_eV": -1.51, "slab_gap_eV": 4.151, "highest_filled_state_shares": {"O": 0.96, "Si": 0.03, "Hf": 0.0, "Pr": 0.01, "Sc": 0.0}, "lowest_empty_state_shares": {"O": 0.4, "Si": 0.0, "Hf": 0.58, "Pr": 0.01, "Sc": 0.01}, "threshold_shift_V": 0.115, "largest_force_left_eV_per_angstrom": 0.099, "dopants": {"Pr": {"effective_coordination_number": 5.71, "oxygen_bond_angstrom": 2.425, "share_of_its_oxygens_on_Si": 0.46, "share_of_its_oxygens_on_Hf": 0.64}, "Sc": {"effective_coordination_number": 5.27, "oxygen_bond_angstrom": 2.082, "share_of_its_oxygens_on_Si": 0.18, "share_of_its_oxygens_on_Hf": 0.91}}, "Si_O_Si_bridges": 41, "oxygens_on_one_Si": 14, "O_O_bonds": 0}, "structure_from_the_learned_potentials": {"cell_angstrom": [10.5, 10.5, 29.0], "elements": "O O Si O Si O O O O O Si Si O O O O O O O Si O O Si O O O O O Si O O O O Si O Si O Si O O Si O O O Si O O O Si O Si Si Si Si Si O O O O O O O O O Si Si Si Si O Si O Si O O O Hf O O O O O O O Hf Hf O O O O O Hf Hf O O O O O O Hf Hf O O Hf O Hf O O Hf Hf O Hf Hf O O Hf O Hf O O Hf O O O O O O Hf O Hf O O Hf O O O Hf O Hf Hf O O Hf Hf O O Pr O O O Pr Pr O O O O Sc Pr Pr O O Pr Sc O O", "tags": "11101100100001111100010011001010101110101001101101000000001100000111111121221212111222211121221111211111122112211222122221212222112211121122211211111111111111111111", "positions_angstrom": [[4.469, 2.877, 12.022], [10.179, 4.622, 9.338], [1.082, 0.595, 8.997], [2.556, 7.418, 8.573], [0.28, 1.852, 11.448], [8.879, 3.047, 18.129], [2.048, 0.667, 7.746], [3.734, 3.728, 5.812], [1.298, 9.624, 9.668], [0.396, 8.59, 7.528], [4.088, 7.032, 8.223], [5.14, 9.681, 6.694], [4.251, 5.845, 7.135], [0.139, 0.796, 12.665], [3.18, 9.06, 13.998], [9.338, 2.052, 10.607], [0.316, 7.234, 9.816], [9.704, 7.099, 13.707], [7.866, 5.01, 7.424], [4.957, 4.532, 6.497], [5.914, 10.472, 7.895], [8.018, 0.071, 9.419], [1.022, 4.642, 8.386], [4.654, 8.32, 7.433], [4.896, 0.43, 13.246], [6.352, 8.816, 9.981], [7.579, 8.41, 7.724], [7.849, 2.363, 8.163], [7.518, 2.067, 15.085], [9.134, 9.117, 5.652], [8.097, 0.661, 14.602], [1.551, 3.405, 7.474], [6.953, 4.343, 9.845], [1.189, 8.236, 8.877], [5.824, 8.478, 13.824], [10.052, 5.918, 10.344], [4.403, 8.642, 11.668], [7.139, 3.821, 8.243], [0.048, 4.619, 14.464], [9.204, 5.132, 5.28], [0.223, 5.908, 13.387], [6.347, 9.361, 5.618], [3.873, 10.435, 6.021], [2.203, 4.878, 9.472], [4.537, 9.321, 13.169], [7.524, 7.031, 5.537], [7.414, 4.944, 12.594], [3.668, 2.594, 14.461], [2.306, 0.413, 6.162], [1.372, 1.572, 10.236], [7.704, 5.474, 5.875], [7.001, 9.549, 8.718], [0.225, 5.644, 5.668], [2.143, 3.384, 5.932], [7.676, 8.526, 6.099], [5.615, 3.677, 7.714], [6.231, 4.824, 5.468], [2.024, 1.841, 5.429], [4.711, 6.766, 9.668], [10.135, 0.985, 8.366], [0.423, 7.21, 5.212], [0.58, 5.734, 7.262], [1.295, 9.807, 5.497], [1.266, 4.502, 5.104], [0.193, 8.676, 5.937], [5.391, 7.801, 10.713], [7.289, 5.394, 11.054], [8.812, 1.454, 9.169], [8.499, 6.295, 10.479], [9.835, 4.122, 15.869], [8.507, 3.353, 15.312], [4.813, 2.106, 13.374], [9.129, 6.795, 22.062], [5.758, 0.249, 18.335], [7.38, 9.547, 23.835], [5.632, 8.258, 23.456], [4.619, 5.81, 13.794], [2.134, 4.275, 21.872], [3.887, 5.082, 20.26], [3.883, 1.865, 23.894], [1.177, 7.835, 15.755], [9.136, 0.498, 18.247], [7.328, 2.979, 20.122], [9.136, 3.016, 23.46], [0.381, 0.431, 22.361], [5.637, 4.266, 21.875], [0.385, 1.865, 23.889], [2.603, 2.954, 18.445], [0.215, 5.412, 20.196], [7.443, 0.271, 20.221], [9.13, 8.259, 23.454], [0.688, 6.951, 17.481], [3.877, 9.549, 23.83], [7.381, 7.107, 23.882], [2.09, 8.411, 18.065], [3.421, 5.78, 16.277], [3.845, 0.538, 16.492], [5.35, 2.841, 18.474], [7.381, 5.676, 22.356], [7.325, 1.672, 18.593], [9.852, 7.998, 18.48], [6.818, 1.784, 16.533], [5.759, 9.235, 19.709], [0.367, 2.898, 19.781], [3.969, 7.079, 17.933], [3.878, 7.109, 23.882], [3.881, 4.304, 23.827], [2.002, 4.385, 19.729], [2.354, 9.626, 16.376], [0.377, 9.55, 23.826], [3.88, 5.678, 22.356], [0.271, 1.771, 18.167], [7.513, 5.48, 20.034], [7.385, 1.863, 23.896], [3.882, 0.431, 22.368], [0.383, 4.306, 23.823], [5.752, 4.383, 19.742], [5.635, 9.517, 21.877], [2.132, 6.797, 22.058], [5.636, 3.013, 23.462], [2.134, 1.545, 22.073], [5.465, 5.573, 18.104], [5.631, 6.791, 22.065], [2.103, 5.905, 18.437], [2.129, 9.521, 21.872], [9.134, 4.27, 21.872], [2.134, 3.017, 23.458], [5.634, 1.542, 22.08], [3.865, 1.376, 18.326], [0.394, 10.409, 20.236], [9.132, 1.545, 22.076], [7.383, 0.428, 22.369], [1.079, 3.084, 12.184], [9.794, 5.427, 16.878], [8.018, 8.574, 16.062], [2.13, 8.261, 23.451], [4.0, 8.181, 19.745], [9.104, 4.112, 19.835], [0.38, 5.68, 22.35], [7.386, 4.303, 23.83], [9.125, 9.52, 21.875], [9.109, 9.516, 19.712], [6.453, 6.4, 13.746], [0.382, 7.11, 23.878], [6.225, 6.665, 11.516], [4.984, 4.231, 16.001], [1.85, 6.098, 13.404], [3.922, 8.269, 16.256], [1.884, 0.429, 18.105], [9.644, 9.314, 14.533], [1.356, 2.075, 14.33], [3.809, 0.357, 20.116], [0.366, 2.947, 16.439], [6.231, 2.57, 14.146], [0.856, 0.132, 15.499], [2.258, 9.531, 19.793], [6.056, 9.797, 16.031], [2.857, 4.501, 11.584], [7.501, 8.262, 19.733], [0.081, 5.467, 11.803], [7.632, 6.878, 17.636], [3.09, 6.997, 14.712], [5.761, 8.196, 17.875], [6.737, 5.768, 15.562]]}, "structure_after_r2SCAN": {"cell_angstrom": [10.5, 10.5, 29.0], "elements": "O O Si O Si O O O O O Si Si O O O O O O O Si O O Si O O O O O Si O O O O Si O Si O Si O O Si O O O Si O O O Si O Si Si Si Si Si O O O O O O O O O Si Si Si Si O Si O Si O O O Hf O O O O O O O Hf Hf O O O O O Hf Hf O O O O O O Hf Hf O O Hf O Hf O O Hf Hf O Hf Hf O O Hf O Hf O O Hf O O O O O O Hf O Hf O O Hf O O O Hf O Hf Hf O O Hf Hf O O Pr O O O Pr Pr O O O O Sc Pr Pr O O Pr Sc O O", "tags": "11101100100001111100010011001010101110101001101101000000001100000111111121221212111222211121221111211111122112211222122221212222112211121122211211111111111111111111", "positions_angstrom": [[4.343, 2.516, 11.804], [10.118, 4.582, 9.227], [1.07, 0.592, 8.984], [2.556, 7.418, 8.573], [0.235, 1.737, 11.445], [8.782, 2.387, 17.799], [2.048, 0.667, 7.746], [3.734, 3.728, 5.812], [1.273, 9.625, 9.668], [0.396, 8.59, 7.528], [4.088, 7.032, 8.223], [5.14, 9.681, 6.694], [4.251, 5.845, 7.135], [0.115, 0.562, 12.561], [2.815, 8.89, 13.854], [9.314, 2.01, 10.617], [0.32, 7.202, 9.8], [9.618, 6.914, 13.425], [7.866, 5.01, 7.424], [4.957, 4.532, 6.497], [5.914, 10.472, 7.895], [8.037, 0.048, 9.412], [1.022, 4.642, 8.386], [4.654, 8.32, 7.433], [4.704, 0.143, 13.171], [6.287, 8.857, 9.984], [7.579, 8.41, 7.724], [7.849, 2.363, 8.163], [7.367, 1.63, 14.812], [9.134, 9.117, 5.652], [7.875, 0.205, 14.301], [1.551, 3.405, 7.474], [6.946, 4.338, 9.818], [1.189, 8.236, 8.877], [5.36, 8.114, 13.774], [10.028, 5.866, 10.244], [4.207, 8.485, 11.534], [7.139, 3.821, 8.243], [-0.195, 4.444, 14.283], [9.204, 5.132, 5.28], [0.092, 5.672, 13.212], [6.347, 9.361, 5.618], [3.873, 10.435, 6.021], [2.159, 4.88, 9.497], [4.211, 9.088, 13.06], [7.524, 7.031, 5.537], [7.343, 4.828, 12.491], [3.596, 2.352, 14.284], [2.306, 0.413, 6.162], [1.346, 1.57, 10.23], [7.704, 5.474, 5.875], [7.001, 9.549, 8.718], [0.225, 5.644, 5.668], [2.143, 3.384, 5.932], [7.676, 8.526, 6.099], [5.615, 3.677, 7.714], [6.231, 4.824, 5.468], [2.024, 1.841, 5.429], [4.792, 6.699, 9.608], [10.129, 0.99, 8.35], [0.423, 7.21, 5.212], [0.58, 5.734, 7.262], [1.295, 9.807, 5.497], [1.266, 4.502, 5.104], [0.193, 8.676, 5.937], [5.372, 7.766, 10.67], [7.293, 5.403, 10.992], [8.804, 1.444, 9.16], [8.49, 6.304, 10.41], [9.674, 3.727, 15.595], [8.405, 2.871, 15.042], [4.7, 1.818, 13.176], [9.045, 6.168, 21.77], [5.615, -0.255, 18.046], [7.295, 8.92, 23.543], [5.548, 7.632, 23.164], [4.454, 5.471, 13.406], [2.05, 3.648, 21.58], [3.808, 4.508, 19.992], [3.799, 1.238, 23.602], [0.946, 7.507, 15.544], [8.957, -0.152, 17.908], [7.302, 2.403, 19.856], [9.051, 2.389, 23.168], [0.297, -0.196, 22.069], [5.553, 3.64, 21.583], [0.301, 1.238, 23.597], [2.784, 2.615, 18.004], [0.141, 4.793, 19.93], [7.326, -0.308, 19.936], [9.046, 7.632, 23.162], [0.546, 6.464, 17.207], [3.792, 8.922, 23.538], [7.296, 6.48, 23.59], [1.909, 7.923, 17.833], [3.318, 5.388, 15.987], [3.652, 0.145, 16.198], [5.349, 2.325, 18.204], [7.297, 5.049, 22.063], [7.207, 1.119, 18.329], [9.664, 7.427, 18.185], [6.66, 1.306, 16.247], [5.623, 8.71, 19.418], [0.384, 2.33, 19.212], [3.846, 6.598, 17.66], [3.794, 6.482, 23.589], [3.797, 3.677, 23.535], [1.946, 3.83, 19.372], [2.16, 9.197, 16.199], [0.293, 8.923, 23.534], [3.795, 5.051, 22.063], [0.043, 1.13, 17.603], [7.484, 4.887, 19.676], [7.301, 1.236, 23.604], [3.798, -0.196, 22.076], [0.299, 3.679, 23.531], [5.693, 3.846, 19.472], [5.551, 8.89, 21.585], [2.048, 6.17, 21.766], [5.551, 2.386, 23.17], [2.05, 0.918, 21.781], [5.331, 5.09, 17.9], [5.547, 6.164, 21.773], [1.972, 5.41, 18.157], [2.045, 8.894, 21.58], [9.049, 3.643, 21.58], [2.05, 2.39, 23.166], [5.55, 0.915, 21.788], [3.765, 0.884, 18.063], [0.263, 9.776, 19.967], [9.048, 0.919, 21.784], [7.299, -0.199, 22.076], [1.021, 2.894, 12.298], [9.572, 4.918, 16.739], [7.778, 7.99, 15.637], [2.046, 7.634, 23.159], [3.871, 7.655, 19.468], [9.078, 3.492, 19.509], [0.296, 5.053, 22.058], [7.302, 3.676, 23.538], [9.041, 8.894, 21.583], [8.978, 8.927, 19.433], [6.266, 6.107, 13.659], [0.298, 6.483, 23.585], [6.284, 6.706, 11.496], [4.847, 3.685, 15.924], [1.722, 5.814, 13.276], [3.735, 7.895, 16.048], [1.832, -0.017, 17.964], [9.484, 8.958, 14.401], [1.396, 1.624, 14.227], [3.76, -0.188, 19.867], [0.276, 2.594, 16.093], [6.126, 2.256, 13.909], [0.53, -0.109, 15.692], [2.152, 9.027, 19.536], [5.905, 9.372, 15.799], [2.804, 4.269, 11.592], [7.349, 7.699, 19.456], [-0.003, 5.223, 11.645], [7.483, 6.358, 17.389], [3.064, 6.645, 14.473], [5.621, 7.713, 17.575], [6.498, 5.265, 15.396]]}, "notes_on_the_results": {"known_limit": "Where our DFT code holds a lanthanide's 4f shell in the core, it uses pslibrary's PAW files with an added f projector. That projector was set by agreement with VASP, so a repeat in VASP isn't wholly independent. "}, "run_times": ["melt and quench of 2 cells with the learned potential PET-MAD, 64 runs (164 atoms): 2,229 to 6,141 s each on 4 vCPUs (AMD EPYC, Intel Xeon).", "r²SCAN relaxation in our DFT code, 128 runs (164 atoms): 141 to 1,591 s each on 16 vCPUs (AMD EPYC, Intel Xeon).", "HSE06 single point in our DFT code, 4 runs (164 atoms): 401 to 1,098 s each on 16 vCPUs (AMD EPYC, Intel Xeon)."]}